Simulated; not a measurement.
{"formula": "Mg3[BPO4(OH)3]2·6H2O", "space_group": "P-1", "property": "Bader charges", "method": {"name": "r²SCAN+rVV10, with Bader's analysis of the density", "program": "our DFT code", "known_error": "In our tests on over 100 crystals, our DFT code's and VASP's mean charges of an element differed by 0.01 e in the median, and by about 0.3 e at most, in perchlorates, where our DFT code's match a calculation with all the electrons."}, "notes": ["Sites are numbered by element in the order of the structure's list, and are given only where an element's atoms differ by 0.05 e or more.", "A Bader charge is not an oxidation state: in a salt it's usually smaller, and in an alloy it also counts how the atoms share the space.", "Our own script averages the atoms' charges, and gives any maximum of the density on a bond between two like atoms of a non-metal or metalloid to those atoms.", "The remaining notes are on the crystal's structure and ground state.", "The gap in r²SCAN+rVV10 is typically 20 to 30% too narrow, by our tests."], "structure": {"cell": {"a": 6.25, "b": 6.286, "c": 9.689, "alpha": 83.33, "beta": 83.95, "gamma": 73.34}, "sites": [["Mg", "1a", 0, 0, 0], ["Mg", "2i", 0.3196, 0.3357, 0.3336], ["H", "2i", 0.1368, 0.3416, 0.8465], ["H", "2i", 0.1468, 0.1548, 0.5682], ["H", "2i", 0.158, 0.3869, 0.5998], ["H", "2i", 0.2962, 0.6878, 0.1228], ["H", "2i", 0.3156, 0.6751, 0.4642], ["H", "2i", 0.3464, 0.1352, 0.8546], ["H", "2i", 0.3224, 0.3378, 0.0502], ["H", "2i", 0.4435, 0.6669, 0.8967], ["H", "2i", 0.5161, 0.9065, 0.3655], ["B", "2i", 0.236, 0.8739, 0.2873], ["P", "2i", 0.1367, 0.7551, 0.7218], ["O", "2i", 0.0114, 0.0132, 0.3391], ["O", "2i", 0.0131, 0.5788, 0.7115], ["O", "2i", 0.1716, 0.7678, 0.8741], ["O", "2i", 0.2146, 0.216, 0.9099], ["O", "2i", 0.2298, 0.8441, 0.1405], ["O", "2i", 0.2382, 0.26, 0.5448], ["O", "2i", 0.2806, 0.6612, 0.3692], ["O", "2i", 0.3551, 0.7116, 0.631], ["O", "2i", 0.4025, -0.0058, 0.3035], ["O", "2i", 0.3914, 0.3947, 0.1187]], "relaxed_in": "r²SCAN+rVV10", "starting_structure": "a measured one from the Crystallography Open Database"}, "values": {"mean_charges_e": {"Mg": 1.78, "H": 0.63, "B": 2.45, "P": 3.88, "O": -1.47}, "charges_of_unlike_sites_e": {"O1": -1.61, "O2": -1.59, "O3": -1.59, "O4": -1.27, "O5": -1.48, "O6": -1.31, "O7": -1.49, "O8": -1.59, "O9": -1.47, "O10": -1.31}, "mean_basin_volumes_Å3": {"Mg": 4.6, "H": 1.7, "B": 1.1, "P": 2.8, "O": 15.4}}, "ground_state": {"method": "r²SCAN+rVV10", "program": "our DFT code", "energy_above_hull_meV_per_atom": 0, "magnetic_order": "none"}, "run_times": {"this_property": ["Our DFT code, r²SCAN+rVV10 single point with Bader charges (45 atoms, 108 k-points): 27 s on 16 vCPUs (AMD EPYC)."]}}